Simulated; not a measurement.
{"formula": "Fe2OF2", "space_group": "C2/c", "property": "electric field gradients and quadrupole couplings", "method": {"name": "r²SCAN+U (U = 2.5 eV on Fe)", "program": "dft", "known_error": "In our tests on 74 crystals, none a known magnet or with a U, 83 quadrupole couplings lay typically 10% from the measured ones, but small ones can be far off, and in four salts with nearly degenerate d orbitals Fe's Mössbauer splittings were mostly 1.6 to 3 times too large."}, "notes": ["The gradients are for atoms at rest. Vzz is the tensor's principal value of largest size. A coupling is the size of eQVzz/h, for the isotope's tabulated quadrupole moment Q (Stone, IAEA, INDC(NDS)-0833, 2021). A site's number counts its element's sites in the structure's order.", "The gradients are those of the magnetic state, whose order, uneven filling of the orbitals or slight distortion can give a site a gradient or an asymmetry that the structure's symmetry forbids. Where it makes a site's atoms differ, the largest is given. An NQR line leaves out the hyperfine field of that order, which would split it.", "The remaining notes are on the crystal's structure and ground state.", "In our tests on five chlorides and bromides, the gap in r²SCAN with a U was up to 1.5 eV too narrow. We have tested no fluoride, whose gap may be several eV too narrow.", "r²SCAN+U can choose the wrong magnetic order, or give one to a crystal that really has none."], "caution": "Some of these results are doubtful; see the notes after them.", "values": {"sites": {"Fe1": {"Vzz_1e21_V_per_m2": 7.94, "asymmetry": 0.46}, "Fe2": {"Vzz_1e21_V_per_m2": 14.8, "asymmetry": 0.4}, "Fe3": {"Vzz_1e21_V_per_m2": 14.0, "asymmetry": 0.36}, "O1": {"Vzz_1e21_V_per_m2": -2.84, "asymmetry": 0.12, "Vzz_axis": "at 68° to its shortest bond (to Fe)", "isotope": "17O", "quadrupole_coupling_size_MHz": 1.75, "highest_NQR_line_MHz": 0.525}, "O2": {"Vzz_1e21_V_per_m2": -2.58, "asymmetry": 0.42, "Vzz_axis": "at 71° to its shortest bond (to Fe)", "isotope": "17O", "quadrupole_coupling_size_MHz": 1.6, "highest_NQR_line_MHz": 0.464}, "F1": {"Vzz_1e21_V_per_m2": 4.98, "asymmetry": 0.8}, "F2": {"Vzz_1e21_V_per_m2": -4.49, "asymmetry": 0.78}, "F3": {"Vzz_1e21_V_per_m2": -5.28, "asymmetry": 0.36}}}, "structure": {"cell": {"a": 9.315, "b": 5.336, "c": 14.155, "beta": 91.74}, "sites": [["Fe", "8f", 0.0094, 0.0387, 0.3525], ["Fe", "8f", 0.1372, 0.4549, 0.6881], ["Fe", "8f", 0.1521, 0.4996, 0.4793], ["O", "4e", 0, 0.7841, 0.25], ["O", "8f", 0.0145, 0.3676, 0.0902], ["F", "8f", 0.1758, 0.1987, 0.2557], ["F", "8f", 0.1598, 0.1621, 0.5767], ["F", "8f", 0.1914, 0.1335, 0.9208]], "relaxed_in": "r²SCAN+U (U = 2.5 eV on Fe)", "starting_structure": "a calculated one from the Materials Project"}, "ground_state": {"method": "r²SCAN+U", "program": "dft", "energy_above_hull_meV_per_atom": 43, "magnetic_order": "antiferromagnetic"}, "notes_on_the_results": {"notes": ["By Löwdin's projections, O1's p orbital along the axis of Vzz holds 1.81 electrons, and the two across it 1.74 each on average; O2's p orbital along the axis of Vzz holds 1.81 electrons, and the two across it 1.74 each on average. These counts move charge from anions to cations, so they compare only between sites with like neighbours, and to about 0.03 electron. In our tests an imbalance of under 0.2 electron followed the gradient poorly.", "Where the asymmetry is near 1, Vzz's sign and axis say little.", "The remaining notes are on the crystal's structure and ground state.", "The lowest calculated mixture of competing phases rests on the fitted energy of Fe, with which that metal's compounds are usually off by 0.1 eV for each of its atoms, and seldom by over 0.3. Alloys and other metal-rich compounds of Fe are left out in r²SCAN+U, and one of them might lower the mixture.", "The electrons with a U may settle in several states, and this is the lowest that a search found in this cell."]}, "run_times": {"this_property": ["r²SCAN+U single point with electric field gradients (30 atoms, 120 k-points, spin-polarised): 2.0 min on 16 vCPUs (AMD EPYC).", "r²SCAN+U single point (30 atoms, 120 k-points, spin-polarised): 2.2 min on 16 vCPUs (AMD EPYC).", "Together these used 68 vCPU-minutes."]}}